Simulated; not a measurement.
{"formula": "NbMoCo6", "space_group": "P-6m2", "property": "relaxed structure and formation energy", "method": {"name": "r²SCAN", "program": "dft", "known_error": "On magnetic metals in our tests, it missed measured formation enthalpies by 0.08 eV per atom and volumes by 2% on average. Its competing phases and elements may have used any of our builds. Put on one zero, their energies agreed within 0.13 meV per atom in nine of ten, but about one magnetic run in fifty ended in another state."}, "notes": ["A learned potential took the relaxation's first steps, and DFT finished it. No distortion of lower symmetry was looked for, except any that an order of spins or orbitals brings, so the crystal may be unstable against one.", "The hull is built from a list of measured and predicted phases of these elements, in the same method. Most of those were relaxed by a learned potential and then loosely by DFT, which in a few left the potential's cell as it was.", "In our tests the cohesive energies of 22 transition metals missed by 0.4 eV per atom on average, and a compound carries its elements' errors in proportion.", "The states at the Fermi level are averaged over about 0.1 eV.", "A label such as Co1 counts that element's sites, in the structure's order.", "The formation energy is relative to bcc Nb, bcc Mo and ferromagnetic fcc Co (lower in r²SCAN than its usual form).", "r²SCAN puts the magnetic metals Cr, Fe and Co too low in energy beside many of their compounds, so one that has been made can seem unstable, most of all where that element is among its competing phases. In our tests, the formation energies of CoSb, Co₂P, Zr₂Co, HfCo₂, FeGe, FeSi and Cr₃Si lay about 0.1 to 0.2 eV per atom above measured ones, but those of Pt's alloys with Cr or Fe (CrPt₃, FePt, FePt₃ and Fe₃Pt) lay about as far below.", "r²SCAN can give a metal moments that are too large, or that the real one lacks, and can choose the wrong order."], "caution": "Some of these results are doubtful; see the notes after them.", "values": {"formation_energy_eV_per_atom": 0.05, "energy_above_hull_meV_per_atom": 87, "cohesive_energy_eV_per_atom": 5.0, "band_gap_eV": 0.0, "states_at_fermi_level_per_eV_per_atom": 0.38, "unenhanced_sommerfeld_coefficient_mJ_per_K2_per_mol_of_atoms": 0.89, "density_g_per_cm3": 9.77, "volume_Å3_per_atom": 11.52, "magnetic_order": "ferromagnetic", "kind_of_order_is_decided_in_this_method": false, "net_moment_μB_per_formula_unit": 2.9, "dimensions_of_bonding": 3, "is_polar": false, "nearest_neighbours_Å": {"Co–Co": 2.43, "Mo–Co": 2.55, "Nb–Co": 2.55}, "neighbours": {"Nb": "12 Co (6 at 2.55 and 6 at 2.57 Å) [anticuboctahedron]", "Mo": "12 Co at 2.55 Å [anticuboctahedron]", "Co1": "8 Co (2 at 2.48, 4 at 2.49 and 2 at 2.62 Å), 2 Mo at 2.55 Å and 2 Nb at 2.55 Å [anticuboctahedron]", "Co2": "8 Co (2 at 2.43, 4 at 2.49 and 2 at 2.67 Å), 2 Mo at 2.55 Å and 2 Nb at 2.57 Å [anticuboctahedron]"}, "shortest_distances_of_other_pairs_Å": {"Nb–Mo": 3.59}, "lowest_mixture_of_other_formulas": [{"formula": "Co", "share_of_atoms": 0.708}, {"formula": "Nb2Mo3", "space_group": "I4/mmm", "share_of_atoms": 0.208, "formation_energy_eV_per_atom": -0.128, "structure_is_by_analogy": true}, {"formula": "NbCo", "space_group": "Pm-3m", "share_of_atoms": 0.083, "formation_energy_eV_per_atom": -0.127, "structure_is_from": "the Materials Project"}], "energy_above_that_mixture_meV_per_atom": 87}, "structure": {"cell": {"a": 5.095, "c": 4.101}, "sites": [["Nb", "1a", 0, 0, 0], ["Mo", "1d", "1/3", "2/3", 0.5], ["Co", "3j", 0.5044, 0.4956, 0], ["Co", "3k", 0.8254, 0.1746, 0.5]], "relaxed_in": "r²SCAN", "before_relaxation": {"source": "a guess, made by putting other elements into a known structure and scaling its cell", "space_group": "P-6m2", "cell": {"a": 5.111, "c": 4.109}, "sites": [["Nb", "1a", 0, 0, 0], ["Mo", "1d", "1/3", "2/3", 0.5], ["Co", "3j", 0.5044, 0.4956, 0], ["Co", "3k", 0.8254, 0.1746, 0.5]]}}, "notes_on_the_results": {"notes": ["Another structure of this formula, one built by analogy with a form of NbMoNi₆, in space group Pmm2, lies 4 meV per atom below the crystal, which counts as a tie, and its volume is about 5% larger.", "The magnetic order is undecided, since the lowest states are too close to rank with confidence."]}, "run_times": {"relaxation_and_ground_state": ["The learned potential PET-OMat, first guess at the structure, which DFT may not use (8 atoms): 10 s on 4 vCPUs (AMD EPYC).", "r²SCAN single point (8 atoms, 150 k-points, spin-polarised): 39 s on 4 vCPUs (AMD EPYC).", "r²SCAN relaxation, 3 runs (spin-polarised, 5 steps): from 13 s (8 atoms, 576 k-points) to 58 s (16 atoms, 320 k-points) on 16 vCPUs (AMD EPYC), summing to 1.8 min.", "r²SCAN single point, 35 runs (8 atoms): from 9 s (441 k-points, light settings) to 75 s (441 k-points, spin-polarised, light settings) on 4 vCPUs (AMD EPYC), summing to 18 min.", "r²SCAN single point, 15 runs (spin-polarised): from 12 s (16 atoms, 245 k-points, light settings) to 46 s (8 atoms, 1,200 k-points) on 16 vCPUs (AMD EPYC), summing to 5.3 min.", "r²SCAN relaxation, with its SCF unconverged (8 atoms, 576 k-points, spin-polarised): 3.3 min on 16 vCPUs (AMD EPYC).", "r²SCAN relaxation (8 atoms, 576 k-points, spin-polarised, 6 steps): 13 min on 16 vCPUs (AMD EPYC).", "r²SCAN single point with band energies (8 atoms, 1,200 k-points, bands at 209 k-points, spin-polarised): 29 s on 16 vCPUs (AMD EPYC).", "Together these used 7.6 vCPU-hours."]}}